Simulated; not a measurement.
{"formula": "Sc8AsSe4S3", "space_group": "R-3m", "property": "plasma frequency and Fermi velocity", "method": {"name": "r²SCAN", "program": "The DFT code and BoltzTraP2 26.3.1", "known_error": "In our tests on 28 metals, its plasma frequencies missed the measured ones by 13% in the median and were mostly too high, most of all in the magnets Fe and FeSn, at 1.7 and 2.6 times the measured."}, "notes": ["BoltzTraP2 interpolated the bands from 3588 irreducible k-points. The sums over the Fermi surface are at 300 K, without spin–orbit coupling. The plasma frequency is Drude's, unscreened. All electrons are taken to have one mean free path λ, which isn't calculated. Correlations that make electrons heavier are left out."], "structure": {"cell": {"a": 7.574, "c": 18.739}, "sites": [["Sc", "6c", 0, 0, 0.2597], ["Sc", "18h", 0.1638, 0.8362, 0.5913], ["As", "3a", 0, 0, 0], ["Se", "3b", 0, 0, 0.5], ["Se", "9d", 0.5, 0, 0.5], ["S", "9e", 0.5, 0, 0]], "relaxed_in": "r²SCAN", "starting_structure": "a calculated one from the Alexandria database"}, "values": {"plasma_frequency_eV": 3.63, "rms_fermi_velocity_1e5_m_per_s": 4.47, "resistivity_times_mean_free_path_1e-16_ohm_m2": 18.0, "lowest_plasma_frequency_eV": 2.86, "highest_plasma_frequency_eV": 3.96, "resistivity_times_mean_free_path_along_best_axis_1e-16_ohm_m2": 15.4, "resistivity_times_mean_free_path_along_worst_axis_1e-16_ohm_m2": 27.6}, "ground_state": {"method": "r²SCAN", "program": "dft", "energy_above_hull_meV_per_atom": 36, "magnetic_order": "none"}, "notes_on_the_results": {"notes": ["The plasma frequency is 3.96 eV in the ab plane and 2.86 along c, with a root mean square of 3.63. On their own k-mesh, these sums have 0.49 states per eV and atom at the Fermi level.", "The resistivity times λ is 15.4 × 10⁻¹⁶ Ω m² in the ab plane and 27.6 along c, with a harmonic mean of 18.0."]}, "run_times": {"this_property": ["r²SCAN single point with band energies, 13 runs (16 atoms, 196 k-points): from 12 s (bands at 32 k-points) to 1.7 min (bands at 1,313 k-points) on 16 vCPUs, summing to 10 min.", "BoltzTraP2, band interpolation and Boltzmann transport, 5 runs (16 atoms, 8 bands): from 4 s (32 irreducible k-points) to 18 s (1,313 irreducible k-points) on 4 vCPUs (AMD EPYC), summing to 39 s.", "BoltzTraP2, band interpolation and Boltzmann transport (16 atoms, 8 bands, 3,588 irreducible k-points): 48 s on 32 vCPUs (AMD EPYC).", "Together these used 3.2 vCPU-hours."]}}